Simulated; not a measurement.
{"reaction": "[SiO₂(OH)₂]²⁻ + C₄H₆O₅ ⇌ [Si(C₄H₃O₅)(OH)₃]²⁻ + H₂O", "what": "Exchange of hydroxide, oxide or water for C₄H₆O₅, to give Si(IV) with 1 × L-malate, at a net charge of −2", "ligand": {"name": "L-malate", "as_a_neutral_molecule": "C₄H₆O₅", "SMILES_without_its_movable_protons,_and_with_its_donors_numbered": "[O-:1][C@@H](CC([O-:4])=[O:5])C([O-:2])=[O:3]"}, "about": "An equilibrium in water at 25 °C and infinite dilution, of the sort that decides what wet etches, cleans and polishes dissolve and keep in solution. A complex here has one central atom, and is given in its lowest form found, with whatever number of bound waters that has. Ions and ligands are crossed to fill series, so many of these species would really precipitate, polymerise or react further, or form too slowly to be seen, and none of that is considered.", "series": ["Exchange of hydroxide, oxide or water for C₄H₆O₅, to give M(IV) with 1 × L-malate, at a net charge of −2", "Exchange of hydroxide, oxide or water for L, with a charge of 0, to give Si(IV) with 1 × L, at a net charge of −2", "Exchange of hydroxide, oxide or water for C₄H₆O₅, to give Si(IV) with n × L-malate, at a net charge of −2", "Exchange of hydroxide, oxide or water for C₄H₆O₅, to give Si(IV) with 1 × L-malate, at a net charge of q"], "method": {"solvent": "There are two models of the water, both inside a continuum. The fuller one gives each solute 12 explicit outer waters, beyond any that are bound to its centre. The other has no outer waters. The continuum has no hydrogen bonds, and hydrates small or highly charged ions too weakly, so without outer waters a reaction that neutralises charge is often too favourable by many powers of ten.", "structures": "The learned potential OrbMol-v2, with a cheap continuum and corrections from DFT, searched the number of bound waters, the donors, the protons' places, the shape and the conformation. The lowest forms were then relaxed in B3LYP-D4 by PySCF, in C-PCM water with SMD's radii, with def2-SVP on H to F, def2-TZVP on heavier atoms (less the main groups' f functions), and diffuse functions on N, chalcogens and halogens. They were ranked by their free energy in ωB97M-V, the main method, less 8 kJ/mol for each bound water, which is our estimate of its gain from outer waters. The lowest was given outer waters, as were any close second and any likely form with one or two more bound waters, which may last only among outer ones. The lowest of those was then taken, by that method and the potential's vibrations, or by DFT's own where those were in doubt. It's used in every method. The model with no outer waters uses the form from which that cluster was begun, which needn't be its own lowest. Except under its clusters, a species is described below as it is with no outer waters.", "outer_waters": "The learned potential searched about 250 arrangements of the outer waters on that form, and B3LYP-D4 relaxed the whole of the likeliest cluster in which the solute keeps its protons and ligands. Its vibrations are from one-sided differences of DFT's forces, less the potential's estimate of their anharmonic error. A solute X has the chemical potential of X(H₂O)₁₂, less that of (H₂O)₁₂ at a twelfth of the liquid's concentration. One minimum so stands for the liquid's many arrangements. Bound waters may come off as it relaxes, which leaves more than 12 outer ones, and those further ones are subtracted at water's own chemical potential. The solute's conformation isn't searched again among the waters, so it may keep an inner hydrogen bond that they would really open. A free ligand, or an ion with only water's ligands, usually has the mean of two or three independent searches. Any CCSD(T) value with outer waters is ωB97M-V's, plus what CCSD(T) changes in the reaction without them, in which each proton is for this counted as H₃O⁺ less H₂O. There is none if a species has another form among the waters.", "free_energies": "All methods share the terms for nuclear motion: a rigid rotor with B3LYP-D4's unscaled harmonic vibrations, from differences of its forces, with Grimme's free-rotor entropy for modes under about 100 cm⁻¹. Small imaginary wavenumbers, which waters' nearly free turns often give, count as real. The terms include the spin's multiplicity and the symmetry number, which for a complex and its clusters is that of its donors on the nearest ideal polyhedron, halved if it's chiral and its ligand isn't. A linear complex has the whole molecule's, if that is larger. Other forms, conformers and orbital degeneracy aren't counted. Solutes are at 1 mol/L, and water is the pure liquid.", "energies": "Final energies are single points by PySCF, in the def2-TZVPD basis with density fitting, in SMD's continuum of water at 25 °C, with SMD18's radii for Br and I and at least 2 Å for each metal. Elements past Kr have def2's scalar-relativistic core potentials, and there is no other relativity, no spin–orbit coupling and no counterpoise correction. The second continuum is C-PCM, with 1.2 times the van der Waals radii (1.32 Å for H, and at least 2.4 Å for metals) and no surface tensions. The values in a vacuum are on the same structures. There most ions with two or more negative charges don't bind their last electrons, which only the basis holds in. CCSD(T) is a composite estimate of its basis limit in a vacuum, with ωB97M-V's solvation energy added: Hartree–Fock in quadruple zeta, MP2's correlation extrapolated from triple and quadruple zeta (both by PySCF), and Psi4's DLPNO-CCSD(T) less its local MP2 in triple zeta, with its normal cut-offs, but for a tight one on pairs and looser ones on triples. The bases are jun-cc-pV(n+d)Z for H, B to F and Al to Cl, cc-pwCVnZ for the d block, and aug-cc-pwCVnZ less its highest diffuse shell for the heavier p block, with core potentials from Cu on. The d block's outer cores and the heavier p block's d shells are correlated, and other cores are frozen. On 14 small reactions of ours, the local approximation was 0.014 eV (0.6% of their mean size) from canonical CCSD(T) on average, and at most 0.04 eV (3%), and bound every complex a little too weakly.", "water": "With outer waters, a water molecule's chemical potential is the step from (H₂O)₁₂ to (H₂O)₁₃, by the means of about 16 searches of each. Without them, it's that of one molecule in the continuum, at 55.34 mol/L.", "properties": "Charges, spins and Wiberg's bond orders are of ωB97M-V's orbitals in SMD, in intrinsic atomic orbitals that are built on the free atoms' Hartree–Fock orbitals. The frontier levels are that calculation's too, where the lowest empty one is often a diffuse state, and the dipole is about the centre of mass.", "tests": "Of 464 species that were searched again with twice the starts, 13 came out over 14 kJ/mol lower with outer waters, which is 2.5 powers of ten in a constant, and 13 as much higher. The largest fall was 25 kJ/mol. Of 925 searches of outer waters on ions that had several, 1 ended over 25 kJ/mol above their middle one, or the lower of two. Such a stray is left out, but wouldn't be noticed in a complex with a ligand, which nearly always has only one. In 189 reactions with no outer waters, ωB97M-V/def2-QZVPPD was 2.9 kJ/mol from the main method on average (4.2% of their free energies' mean size). In 189 reactions with no outer waters, ωB97M-V by Psi4 was 0.9 kJ/mol from the main method on average (1.3% of their free energies' mean size).", "runs": "The runs below include those on rival forms, whose warnings needn't apply to the forms that are used."}, "results": [{"model": "with 12 outer waters", "equation": "[SiO₂(OH)₂]²⁻ + C₄H₆O₅ ⇌ [Si(C₄H₃O₅)(OH)₃]²⁻ + H₂O", "known_error": "We found too few measured constants of this sort to check it. As a rough guide, this is the check of our binding constants. Against 553 binding constants that were measured, or follow from measured constants, ωB97M-V's values with 12 outer waters were 2.5 powers of ten off on average (50% of their mean size), with a mean error of +1.8.", "scatter": "Independent searches of one solute's outer waters scatter by about 6 kJ/mol, which here is a standard deviation of about 1.3 in the value.", "log₁₀ K of exchange": {"ωB97M-V": 12.3, "PBE0-D3(BJ)": 10.1, "r²SCAN-D4": 8.4}, "agreement": "The 3 methods agree in sign, and span 3.9, or 32% of ωB97M-V's value. They share the structures and the model of the water, whose errors aren't in that spread."}, {"model": "with no outer waters", "equation": "[SiO₂(OH)₂]²⁻ + C₄H₆O₅ ⇌ [Si(C₄H₃O₅)(OH)₃]²⁻ + H₂O", "known_error": "We found too few measured constants of this sort to check it. As a rough guide, this is the check of our binding constants. Against 553 binding constants that were measured, or follow from measured constants, ωB97M-V's values with no outer waters were 9.3 powers of ten off on average (185% of their mean size), with a mean error of +9.3.", "log₁₀ K of exchange": {"ωB97M-V": 24.4, "PBE0-D3(BJ)": 25.5, "r²SCAN-D4": 25.5, "LC-ωPBE-D3(BJ)": 25.2, "CCSD(T)": 24.1}, "agreement": "The 5 methods agree in sign, and span 1.4, or 6% of ωB97M-V's value. They share the structures and the model of the water, whose errors aren't in that spread.", "in_another_continuum": {"ωB97M-V in C-PCM": 30.4}}], "free_energy's_parts_kJ_per_mol": {"ωB97M-V energy in a vacuum": -437.6, "ωB97M-V SMD solvation": 276.3, "B3LYP-D4 nuclear motion, with spin and symmetry": 22.0, "total with no outer waters": -139.2, "ωB97M-V change to the model with outer waters": 69.2, "total with 12 outer waters": -70.0}, "species": [{"species": "[SiO₂(OH)₂]²⁻", "spin": "singlet", "coordination_number": 4, "shape": "tetrahedral", "bonds_to_the_centre": [{"donor": "O", "B3LYP-D4_lengths_Å": [1.593, 1.598], "ωB97M-V_bond_orders": [1.0, 1.0]}, {"donor": "OH", "B3LYP-D4_lengths_Å": [1.719, 1.719], "ωB97M-V_bond_orders": [0.59, 0.59]}], "ωB97M-V_charges_e": {"Si": 1.77, "OH, on average": -0.59, "O, on average": -1.3}, "most_positive_proton": {"on": "O", "ωB97M-V_charge_e": 0.391, "B3LYP-D4_bond_length_Å": 0.967}, "ωB97M-V_levels_eV": {"highest filled": -8.659, "lowest empty": 0.927}, "ωB97M-V_dipole_D": 7.81, "ωB97M-V_SMD_solvation_energy_kJ_per_mol": -1032.9, "CCSD_T1_diagnostic": 0.0175, "B3LYP-D4_zero_point_energy_kJ_per_mol": 88.7, "symmetry_number": 2, "searched": {"relaxations by the learned potential": 264, "constitutions ranked by DFT": 9, "forms that DFT began to relax": 7}, "its_clusters_with_outer_waters": [{"hydrogen_bonds_given_to_the_outer_waters": 2, "hydrogen_bonds_taken_from_them": 8, "ωB97M-V_charge_on_them_e": -0.68, "B3LYP-D4_bonds_to_the_centre_Å": {"O": [1.605, 1.613], "OH": [1.678, 1.679]}, "ωB97M-V_chemical_potential_less_that_with_no_outer_waters_kJ_per_mol": -88.7}, {"hydrogen_bonds_given_to_the_outer_waters": 2, "hydrogen_bonds_taken_from_them": 8, "ωB97M-V_charge_on_them_e": -0.65, "B3LYP-D4_bonds_to_the_centre_Å": {"O": [1.605, 1.615], "OH": [1.678, 1.683]}, "ωB97M-V_chemical_potential_less_that_with_no_outer_waters_kJ_per_mol": -84.2}, {"hydrogen_bonds_given_to_the_outer_waters": 2, "hydrogen_bonds_taken_from_them": 8, "ωB97M-V_charge_on_them_e": -0.67, "B3LYP-D4_bonds_to_the_centre_Å": {"O": [1.61, 1.61], "OH": [1.667, 1.688]}, "ωB97M-V_chemical_potential_less_that_with_no_outer_waters_kJ_per_mol": -87.5}]}, {"species": "C₄H₆O₅", "spin": "singlet", "the_ligands'_movable_protons_are_on": {"alcohol O": 1, "carboxyl O (like atom 4)": 1, "carboxyl O (like atom 2)": 1}, "most_positive_proton": {"on": "O", "ωB97M-V_charge_e": 0.433, "B3LYP-D4_bond_length_Å": 0.977}, "ωB97M-V_most_negative_donor's_charge_e": -0.63, "ωB97M-V_levels_eV": {"highest filled": -10.602, "lowest empty": 0.84}, "ωB97M-V_dipole_D": 5.03, "ωB97M-V_SMD_solvation_energy_kJ_per_mol": -75.2, "CCSD_T1_diagnostic": 0.0148, "B3LYP-D4_zero_point_energy_kJ_per_mol": 286.2, "symmetry_number": 1, "searched": {"relaxations by the learned potential": 220, "constitutions ranked by DFT": 2, "forms that DFT began to relax": 5}, "its_clusters_with_outer_waters": [{"hydrogen_bonds_given_to_the_outer_waters": 3, "hydrogen_bonds_taken_from_them": 4, "ωB97M-V_charge_on_them_e": 0.13, "ωB97M-V_chemical_potential_less_that_with_no_outer_waters_kJ_per_mol": -12.7}, {"hydrogen_bonds_given_to_the_outer_waters": 2, "hydrogen_bonds_taken_from_them": 4, "ωB97M-V_charge_on_them_e": 0.09, "ωB97M-V_chemical_potential_less_that_with_no_outer_waters_kJ_per_mol": -6.0}, {"hydrogen_bonds_given_to_the_outer_waters": 3, "hydrogen_bonds_taken_from_them": 6, "ωB97M-V_charge_on_them_e": 0.03, "ωB97M-V_chemical_potential_less_that_with_no_outer_waters_kJ_per_mol": -4.9}]}, {"species": "[Si(C₄H₃O₅)(OH)₃]²⁻", "spin": "singlet", "coordination_number": 4, "shape": "tetrahedral", "bonds_to_the_centre": [{"donor": "alcohol O of C₄H₃O₅", "B3LYP-D4_lengths_Å": [1.636], "ωB97M-V_bond_orders": [0.72]}, {"donor": "OH", "B3LYP-D4_lengths_Å": [1.632, 1.644, 1.649], "ωB97M-V_bond_orders": [0.76, 0.73, 0.72]}], "ωB97M-V_charges_e": {"Si": 1.92, "C₄H₃O₅": -2.31, "OH, on average": -0.54}, "most_positive_proton": {"on": "O", "ωB97M-V_charge_e": 0.416, "B3LYP-D4_bond_length_Å": 0.968}, "ωB97M-V_levels_eV": {"highest filled": -9.479, "lowest empty": 0.871}, "ωB97M-V_dipole_D": 10.85, "ωB97M-V_SMD_solvation_energy_kJ_per_mol": -801.0, "CCSD_T1_diagnostic": 0.0155, "B3LYP-D4_zero_point_energy_kJ_per_mol": 312.9, "symmetry_number": 3, "searched": {"relaxations by the learned potential": 264, "constitutions ranked by DFT": 31, "forms that DFT began to relax": 9}, "B3LYP-D4_harmonic_wavenumbers_cm⁻¹": "24 64 76 97 121 149 160 203 238 258 285 303 339 351 392 413 518 529 535 590 650 672 710 764 810 823 847 869 891 926 934 954 978 1062 1135 1169 1233 1292 1331 1360 1378 1435 1440 1561 1598 3043 3063 3107 3108 3701 3823", "B3LYP-D4_atoms_Å": "Si 0.000 0.000 0.000; O -0.971 -1.204 0.534; C -1.390 -1.625 1.828; C -0.719 -2.941 2.222; C 0.758 -2.914 2.637; O 1.382 -1.809 2.681; O 1.272 -4.022 2.941; C -1.279 -0.526 2.909; O -0.912 0.625 2.547; O -1.610 -0.858 4.076; H -2.470 -1.833 1.748; H -0.823 -3.651 1.387; H -1.275 -3.385 3.062; O 1.451 -0.046 0.746; O 0.206 -0.255 -1.616; O -0.691 1.491 -0.029; H 1.463 -0.681 1.521; H 0.719 -1.033 -1.876; H -0.997 1.706 0.871", "its_clusters_with_outer_waters": [{"its_form_in_this_cluster": {"form": "[Si(C₄H₃O₅)(OH)₃]²⁻", "spin": "singlet", "shape": "trigonal bipyramidal", "donors": {"alcohol O of C₄H₃O₅": 1, "carboxyl O (like atom 2) of C₄H₃O₅": 1, "OH": 3}}, "hydrogen_bonds_given_to_the_outer_waters": 3, "hydrogen_bonds_taken_from_them": 9, "ωB97M-V_charge_on_them_e": -0.47, "B3LYP-D4_bonds_to_the_centre_Å": {"alcohol O of C₄H₃O₅": [1.685], "carboxyl O (like atom 2) of C₄H₃O₅": [1.905], "OH": [1.664, 1.67, 1.733]}, "ωB97M-V_chemical_potential_less_that_with_no_outer_waters_kJ_per_mol": -34.5}], "the_first_cluster's_B3LYP-D4_atoms_Å": "Si 0.000 0.000 0.000; O -0.629 -1.560 0.097; C -1.283 -2.000 1.271; C -0.706 -3.328 1.771; C 0.787 -3.231 2.081; O 1.141 -2.451 3.006; O 1.587 -3.934 1.394; C -1.187 -0.862 2.283; O -0.533 0.140 1.824; O -1.720 -0.885 3.404; H -2.357 -2.151 1.060; H -0.890 -4.097 1.009; H -1.241 -3.616 2.688; O 1.555 0.359 0.471; O 0.426 -0.280 -1.656; O -0.970 1.316 -0.345; H 1.788 0.293 1.425; H 0.576 0.543 -2.157; H -1.358 1.808 0.418; O 2.572 -0.154 2.972; H 3.437 -0.305 2.517; H 2.128 -1.036 3.008; O 1.136 -4.323 -1.313; H 1.614 -3.531 -1.634; H 1.213 -4.251 -0.334; O -3.425 -2.900 4.216; H -2.807 -2.196 3.910; H -4.091 -2.429 4.738; O -2.144 2.751 1.702; H -1.865 2.465 2.608; H -1.961 3.702 1.669; O 4.827 -0.628 1.438; H 4.537 -1.518 1.112; H 4.634 -0.061 0.660; O -1.377 1.831 4.218; H -0.397 1.923 4.162; H -1.533 0.877 4.044; O 3.826 0.586 -0.947; H 3.760 -0.230 -1.474; H 2.961 0.585 -0.462; O 3.873 -2.931 0.299; H 3.091 -3.287 0.789; H 3.489 -2.574 -0.528; O -1.260 -1.831 -3.159; H -0.661 -1.265 -2.612; H -1.212 -1.449 -4.047; O 2.558 -1.912 -2.033; H 2.741 -1.958 -2.983; H 1.781 -1.298 -1.935; O 1.396 2.123 3.981; H 1.828 1.315 3.613; H 1.535 2.804 3.306; O 0.160 2.497 -2.537; H -0.326 2.268 -1.708; H 0.894 3.059 -2.246"}], "run_times": ["a search by a learned potential (OrbMol-v2, with a cheap continuum), with single points by B3LYP-D4 in C-PCM water in PySCF, 2 runs (3 to 13 atoms): 18 to 65 s each on 8 vCPUs (AMD EPYC, Intel Xeon).", "relaxation of the likeliest forms by B3LYP-D4 in C-PCM water, in PySCF, 3 runs (3 to 13 atoms): 17 to 113 s each on 4 vCPUs (AMD EPYC).", "a search by a learned potential (OrbMol-v2, with a cheap continuum), with single points and forces by B3LYP-D4 in C-PCM water in PySCF (13 atoms): 115 s on 8 vCPUs (AMD EPYC).", "vibrations by B3LYP-D4 in C-PCM water, in PySCF, 2 runs (3 to 7 atoms): 5 to 53 s each on 4 vCPUs (AMD EPYC).", "def2-TZVPD single points in PySCF, in four functionals in SMD water, and in ωB97M-V also in C-PCM and a vacuum, 11 runs (3 to 19 atoms): 11 to 823 s each on 4 vCPUs (AMD EPYC, Intel Xeon).", "a search for forms with more bound waters by a learned potential (OrbMol-v2, with a cheap continuum), with single points by B3LYP-D4 in C-PCM water in PySCF, 2 runs (13 to 25 atoms): 33 to 121 s each on 8 vCPUs (AMD EPYC).", "a search of outer waters by a learned potential (OrbMol-v2, with a cheap continuum), 7 runs (43 to 55 atoms): 556 to 1,204 s each on 32 vCPUs (AMD EPYC, Intel Xeon).", "relaxation with outer waters by B3LYP-D4 in C-PCM water, in PySCF, 7 runs (43 to 55 atoms): 525 to 1,738 s each on 16 vCPUs (AMD EPYC, Intel Xeon).", "vibrations with outer waters by B3LYP-D4 in C-PCM water, in PySCF, 12 runs (43 to 55 atoms): 1,261 to 2,007 s each on 32 vCPUs (AMD EPYC, Intel Xeon).", "def2-TZVPD single points in PySCF, in three functionals in SMD water, 6 runs (43 to 51 atoms): 539 to 992 s each on 16 vCPUs (AMD EPYC, Intel Xeon).", "a search by a learned potential (OrbMol-v2, with a cheap continuum), with single points by B3LYP-D4 in C-PCM water in PySCF (15 atoms): 135 s on 16 vCPUs (AMD EPYC).", "relaxation of the likeliest forms by B3LYP-D4 in C-PCM water, in PySCF, 2 runs (15 to 22 atoms): 253 to 481 s each on 8 vCPUs (AMD EPYC).", "vibrations by B3LYP-D4 in C-PCM water, in PySCF, 2 runs (15 to 19 atoms): 137 to 404 s each on 16 vCPUs (AMD EPYC).", "a search by a learned potential (OrbMol-v2, with a cheap continuum), with single points and forces by B3LYP-D4 in C-PCM water in PySCF (25 atoms): 977 s on 16 vCPUs (AMD EPYC).", "def2-TZVPD single points in PySCF, in three functionals in SMD water (55 atoms): 1,162 s on 32 vCPUs (AMD EPYC)."]}